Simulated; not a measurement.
{"formula": "SrCa3(CO3)4", "space_group": "R32", "property": "piezoelectric response", "method": {"name": "r²SCAN, from the Berry phases and stresses of strained cells, the Born charges and the vibrations at Γ, at 0 K", "program": "dft", "known_error": "In our tests of r²SCAN on three crystals like wurtzite, d₃₃ was 2 to 20% from the measured one, and a soft crystal's coefficients, or those whose electrons' and atoms' parts largely cancel, can be much further off."}, "notes": ["The remaining notes are on the crystal's structure and ground state.", "The gap in r²SCAN is typically 20 to 30% too narrow, by our tests."], "values": {"largest_longitudinal_e_C_per_m2": null, "largest_longitudinal_d_pC_per_N": null, "largest_shear_d_pC_per_N": null, "size_of_hydrostatic_d_pC_per_N": null, "largest_longitudinal_g_mV_m_per_N": null, "largest_thickness_coupling_k2_percent": null, "largest_shear_thickness_coupling_k2_percent": null, "largest_clamped_film_e31f_C_per_m2": null, "largest_harvesting_figure_GPa": null, "e_C_per_m2": null, "d_pC_per_N": null}, "structure": {"cell": {"a": 10.159, "c": 8.736}, "sites": [["Sr", "3a", 0, 0, 0], ["Ca", "9d", 0.5324, 0, 0], ["C", "3b", 0, 0, 0.5], ["C", "9e", 0.466, 0, 0.5], ["O", "9e", 0.5929, 0, 0.5], ["O", "9e", 0.8735, 0, 0.5], ["O", "18f", 0.0072, 0.2064, 0.8262]], "relaxed_in": "r²SCAN", "starting_structure": "a calculated one from the Alexandria database"}, "ground_state": {"method": "r²SCAN", "program": "dft", "energy_above_hull_meV_per_atom": 19, "magnetic_order": "none"}, "notes_on_the_results": {"notes": ["No reliable coefficients were found. A vibration at Γ is imaginary, at 46i cm⁻¹, so in r²SCAN the crystal would distort, unless zero-point motion or heat holds it. The response to a strain is given only at a minimum. That vibration's kinetic energy is 61% O, 23% Sr and 15% Ca. Moving the atoms along the vibration at 46i cm⁻¹ would lower the space group to R3."]}, "run_times": {"this_property": ["r²SCAN DFPT Γ-point phonons, permittivity and Born charges with their ground state (20 atoms, 54 k-points, further k-points of its own for the field's response): 41 s on 16 vCPUs (AMD EPYC)."]}}